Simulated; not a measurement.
{"formula": "CuIr2S4", "space_group": "Fd-3m", "property": "surface energy and work function", "of": {"face": "(1 1 1)", "termination": "half a plane of Ir, with Cu at 0.71 Å beneath it as cut"}, "method": {"name": "r²SCAN on a slab", "program": "dft", "known_error": "In our r²SCAN tests, work functions were 0.2 eV too low on average and up to 0.7 (37 faces of 16 crystals), and five elements' mean surface energies within 21% of measurement; compounds' are untested."}, "notes": ["The surface stress is rough: in our test on one face of a metal, it went from 0.8 to 1.9 N/m with the mesh and the thickness.", "The cut leaves half of one plane on each side, and a face that ends in a whole plane can have very different values.", "The cut breaks 7.1 Ir–S (2.37 Å) and 4.8 Cu–S (2.30 Å) bonds per nm², for the two new faces together.", "The slab is bare and stoichiometric. A learned potential (PET-OMat) chose its cut and starting positions, from which r²SCAN relaxed it. A reconstruction may have been missed, and no other thickness was tried.", "The values leave out spin–orbit coupling."], "values": {"surface_energy_J_per_m2": 1.06, "work_function_eV": 4.91, "tensile_surface_stress_averaged_over_directions_N_per_m": -0.5, "outer_atoms_move_out_from_slab_middle_A": {"Ir": -0.15}}, "structure": {"origin_choice": 2, "cell": {"a": 9.856}, "sites": [["Cu", "8a", 0.125, 0.125, 0.125], ["Ir", "16d", 0.5, 0.5, 0.5], ["S", "32e", 0.2599, 0.2599, 0.2599]], "relaxed_in": "r²SCAN", "starting_structure": "a measured one from the Crystallography Open Database", "slab": {"atoms": 56, "thickness_A": 11.4, "surface_cell": {"a": 6.97, "b": 12.07, "gamma": 90.0}}}, "ground_state": {"method": "r²SCAN", "program": "dft", "energy_above_hull_meV_per_atom": 0, "magnetic_order": "none"}, "notes_on_the_results": {"notes": ["Another cut of this face gives 1.11 J/m², as the mean of its two sides."]}, "run_times": {"this_property": ["The learned potential PET-OMat, first guess at the structure, which DFT may not use (14 atoms): 9 s on 4 vCPUs (Intel Xeon).", "The learned potential PET-OMat, screening and relaxations of candidate slabs, 3 runs (at most 112 atoms): from 2.3 min (1 face) to 5.3 min (8 faces) on 16 vCPUs (AMD EPYC), summing to 10 min.", "r²SCAN relaxation in a fixed cell, 5 runs (cell with vacuum): from 19 s (28 atoms, 36 k-points, 5 steps) to 4.2 min (84 atoms, 18 k-points, 8 steps) on 16 vCPUs (AMD EPYC), summing to 8.5 min.", "r²SCAN single point, 7 runs: from 21 s (28 atoms, 64 k-points, cell with vacuum) to 3.5 min (84 atoms, 32 k-points, cell with vacuum) on 16 vCPUs (AMD EPYC), summing to 9.9 min.", "r²SCAN single point, 3 runs (14 atoms): from 75 s (768 k-points) to 2.5 min (912 k-points) on 4 vCPUs (AMD EPYC), summing to 5.1 min.", "Together these used 8.0 vCPU-hours.", "These runs were for 5 cuts of its faces together."]}}